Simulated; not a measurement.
{"formula": "Pt3BiSbSe2", "space_group": "C2/m", "property": "orbital make-up of the electronic states", "method": {"name": "r²SCAN, with Löwdin's projections of the states", "program": "our DFT code", "known_error": "In our tests on 61 crystals, our DFT code and VASP agreed within 0.05 eV on a centre and 1 point on a share nine times in ten, but another choice of orbitals often changes a share by 10 to 60% of itself, and typically moves a centre by 0.1 eV, or by 0.3 for an early metal's d and 0.7 for a metal's p."}, "notes": ["Our DFT code projects the states on free atoms' orbitals, made orthogonal by Löwdin's method, and our own script averages over energy, so counts and shares are approximate.", "A shell's centre is the mean energy of the middle 80% of its filled states, over all its element's atoms, and its marks are the means around their 10% and 90% points. Its count includes its share of the bonds, so a formally empty shell has one too.", "Energies are from the Fermi level, and states are counted down to −12 eV, or −17 for Bi 6s, Bi 6p, Sb 5s, Sb 5p and Se 4p. A shell may have gaps between its marks, so its centre is a mean and needn't be a level. Weight in a distant band can pull a mark far out, and the centre too.", "Densities of states are of both spins, and are converged to about 5%, except beside narrow peaks and in dips. Those at the Fermi level are averaged over about 0.1 eV, so beside a steep edge they take in its tail.", "The rest of the states lies in shells that aren't named, such as most elements' outer s, or in no orbital, as between the atoms. Most metals' empty p shells aren't projected on, so their neighbours' counts and shares take in part of that weight.", "These states are calculated without spin–orbit coupling, which would split Bi 6p, Pt 5d, Sb 5p and Se 4p."], "values": {"filled_shells": {"Pt 5d": {"electrons_per_atom": 8.9, "centre_eV": -3.64, "lower_mark_eV": -5.7, "upper_mark_eV": -1.7}, "Bi 6s": {"electrons_per_atom": 1.9, "centre_eV": -11.23, "lower_mark_eV": -12.3, "upper_mark_eV": -5.0}, "Bi 6p": {"electrons_per_atom": 2.9, "centre_eV": -3.7, "lower_mark_eV": -6.8, "upper_mark_eV": -0.8}, "Sb 5s": {"electrons_per_atom": 1.8, "centre_eV": -9.81, "lower_mark_eV": -11.0, "upper_mark_eV": -2.1}, "Sb 5p": {"electrons_per_atom": 3.0, "centre_eV": -4.41, "lower_mark_eV": -6.7, "upper_mark_eV": -1.0}, "Se 4p": {"electrons_per_atom": 4.4, "centre_eV": -4.07, "lower_mark_eV": -6.6, "upper_mark_eV": -1.3}}, "states_at_the_fermi_level_per_eV_per_atom": 0.28, "mean_states_per_eV_per_atom_in_ranges_from_the_fermi_level": {"−1.5 to 0 eV": 0.44, "−0.3 to 0 eV": 0.26, "0 to 0.3 eV": 0.3, "0 to 1.5 eV": 0.39}, "shares_at_the_fermi_level_percent": {"Pt 5d": 34, "Bi 6p": 19, "Sb 5p": 17, "Se 4p": 16, "Sb 5s": 2, "Bi 6s": 1, "the rest": 10}, "states_at_the_fermi_level_per_eV_per_atom_of_its_element": {"Pt 5d": 0.22, "Bi 6s": 0.011, "Bi 6p": 0.37, "Sb 5s": 0.048, "Sb 5p": 0.34, "Se 4p": 0.16}}, "structure": {"cell": {"a": 12.011, "b": 8.577, "c": 8.381, "beta": 134.17}, "sites": [["Pt", "4e", 0.25, 0.25, 0], ["Pt", "4g", 0, 0.2001, 0], ["Pt", "4i", 0.45, 0, 0.6457], ["Bi", "4i", 0.3086, 0, 0.815], ["Sb", "4i", 0.2452, 0, 0.2089], ["Se", "8j", 0.032, 0.2143, 0.3246]], "relaxed_in": "r²SCAN", "starting_structure": "a calculated one, made by putting other elements into a structure from the Materials Project or the Crystallography Open Database and relaxing it with the learned potential PET-OMat"}, "ground_state": {"method": "r²SCAN", "program": "our DFT code", "energy_above_hull_meV_per_atom": 48, "magnetic_order": "none"}, "notes_on_the_results": {"notes": ["Within 1.5 eV of the Fermi level the density of states, per eV and atom and averaged over about 0.1 eV, is highest (0.91) at the lower end of that range. Within 1.5 eV of the Fermi level it is lowest (0.24) at −0.35 eV."]}, "run_times": {"this_property": ["Our DFT code, r²SCAN single point with density of states (14 atoms, 6×6×6 k-mesh, 11×11×11 k-mesh for the density of states): 2.2 min on 16 vCPUs (Intel Xeon)."]}}